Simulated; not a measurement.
{"formula": "CsSnICl2", "space_group": "P2_1/m", "property": "refractive index and optical absorption", "method": {"name": "r²SCAN+rVV10 by independent particles, moved to HSE06's gap, without excitons, local fields, phonons or spin–orbit coupling", "program": "dft", "known_error": "In our tests on 54 crystals with direct gaps over 1.2 eV, it missed the refractive index measured below the gap by 3% on average, while Abbe numbers were about a quarter too high, and absorption near the edge was often only half the measured."}, "notes": ["If p, d or f levels of I form a band edge, spin–orbit coupling mixes them, which can brighten a weak or forbidden transition, though not one that parity forbids, and can shrink the spread between polarisations.", "The onsets share the error of HSE06's gap. In our tests on 31 oxides and halides of Zn, Cd, Ga, In, Ge, Sn or Sb, HSE06's gap was nearly always narrower than the measured one, by 0.55 eV on average.", "If this is a halide perovskite, its gap with the coupling is far too narrow: in our tests by 0.5 eV with germanium, and in static cubic cells by 1.1 to 2.1 with tin and 1.5 with lead.", "Coordinates of k are in the reciprocal axes of the conventional cell.", "The remaining notes are on the crystal's structure and ground state.", "The gap of a halide in r²SCAN+rVV10 is typically 25 to 35% too narrow, by our tests.", "With spin–orbit coupling a gap in r²SCAN+rVV10 is usually too narrow, so it needn't be nearer the real one than the gap without."], "caution": "Some of these results are doubtful; see the notes after them.", "values": {"refractive_index_at_long_wavelengths": 2.04, "electronic_permittivity": 4.2, "refractive_index_at_589_nm": 2.19, "refractive_index_at_589_nm_by_polarisation": {"perpendicular to the ab plane": 1.91, "along b": 1.98, "along a": 2.67}, "birefringence_at_long_wavelengths": 0.476, "birefringence_at_589_nm": 0.753, "abbe_number": 7.3, "onset_of_direct_absorption_at_1_per_μm_eV": 3.12, "onset_above_band_gap_eV": 0.15, "onset_of_direct_absorption_at_10_per_μm_eV": 3.17, "direct_absorption_at_589_nm_per_μm": 0, "efficiency_of_an_ideal_solar_cell_0.5_μm_thick_by_direct_absorption_percent": 3.5}, "structure": {"cell": {"a": 6.354, "b": 7.214, "c": 8.432, "beta": 104.17}, "sites": [["Cs", "2e", 0.1996, 0.25, 0.3267], ["Sn", "2e", 0.3784, 0.25, 0.8938], ["I", "2e", 0.8373, 0.25, 0.8715], ["Cl", "4f", 0.2963, -0.0036, 0.6868]], "relaxed_in": "r²SCAN+rVV10", "starting_structure": "a calculated one, made by putting other elements into a structure from the Materials Project or the Crystallography Open Database and relaxing it with the learned potential PET-OMat"}, "ground_state": {"method": "r²SCAN+rVV10", "program": "dft", "energy_above_hull_meV_per_atom": 13, "magnetic_order": "none"}, "notes_on_the_results": {"notes": ["Every transition is moved up by 0.36 eV, which makes the least direct gap 2.97 eV, as in HSE06. That is also its band gap.", "The transition across r²SCAN+rVV10's least direct gap, at the zone-boundary point k = (0.5, 0, −0.5), is forbidden or nearly so: its Kane energy 2|p|²/m is under 0.01 eV. The first transition at that point whose mean Kane energy is 1 eV or more lies 0.24 eV higher.", "Some polarisation reaches 1 per μm at 3.07 eV, and at 3.80 eV all of them do, a spread of 0.73 eV. The first polarisation lies along a and the last perpendicular to the ab plane, 90° apart.", "Up to 10 eV, the mean ε₂, smoothed by 0.1 eV, has peaks of 8.0 at 3.3 eV, 3.8 at 5.8 eV and 4.0 at 7.8 eV.", "The mean indices, the absorption, its onsets and the efficiency are from n and k averaged over the three principal polarisations, whose permittivities are the eigenvalues of the complex tensor. The electronic permittivity is the mean of those eigenvalues in the static limit, and so needn't be the mean index squared.", "Sunlight (AM1.5G) offers 2.0 mA/cm² above the band gap of 2.97 eV, of which a film 500 nm thick on a mirror, with no reflection at its front, absorbs 1.4. With only the radiative loss of a perfect absorber with that gap, a film's efficiency would be 3.5%.", "Spin–orbit coupling, which is left out, narrows the least direct gap by 0.13 eV, and may move the onsets by as much."]}, "run_times": {"this_property": ["HSE06 single point with band energies (10 atoms, 24 k-points, bands at 4 k-points): 37 s on 16 vCPUs (Intel Xeon).", "r²SCAN+rVV10 single point with independent-particle optics (10 atoms, 48 k-points, 24-point k-mesh for the optics, 118 bands, k·p interpolation between the k-points): 1.8 min on 4 vCPUs (Intel Xeon).", "r²SCAN+rVV10 single point with independent-particle optics (10 atoms, 48 k-points, 1 k-point for the optics, 26 empty bands): 29 s on 4 vCPUs (Intel Xeon).", "Together these used 19 vCPU-minutes."]}}